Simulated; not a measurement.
{"formula": "Sr6Sb2PSe", "space_group": "P2_1/c", "property": "band gap", "method": {"name": "HSE06, without phonons or spin–orbit coupling", "program": "dft", "known_error": "In our tests HSE06 left no gap in two magnets that are measured to have one of about 1 eV or more."}, "notes": ["The calculation keeps the crystal's symmetry, so it could miss a gap that needs orbitals or charges to order, or atoms to pair."], "caution": "The crystal's structure or ground state is in some doubt; see the notes after the results.", "structure": {"cell": {"a": 7.606, "b": 8.584, "c": 13.392, "beta": 124.3}, "sites": [["Sr", "4e", 0.1113, 0.0509, 0.2456], ["Sr", "4e", 0.2375, 0.6957, 0.0644], ["Sr", "4e", 0.3822, 0.1825, 0.0644], ["Sb", "4e", 0.2893, 0.0958, 0.7481], ["P", "2a", 0, 0, 0], ["Se", "2d", 0.5, 0, 0.5]], "relaxed_in": "r²SCAN+rVV10", "starting_structure": "a calculated one from the Alexandria database"}, "values": {"band_gap_eV": 0.0}, "ground_state": {"method": "r²SCAN+rVV10", "program": "dft", "energy_above_hull_meV_per_atom": 98, "band_gap_eV": 0.0, "band_gap_with_spin_orbit_eV": 0.0, "magnetic_order": "ferromagnetic", "kind_of_order_is_decided_in_this_method": false}, "notes_on_the_results": {"notes": ["The valence and conduction bands overlap, by at least 0.27 eV.", "It isn't counted as a half-metal in HSE06: the minority spin has a gap of 1.60 eV, but the Fermi level lies at or beyond its upper edge.", "The remaining notes are on the crystal's structure and ground state.", "DFT often gives a metal weak moments that the real one lacks, so this one's may not be real."]}, "run_times": {"this_property": ["HSE06 single point with band energies (20 atoms, 18 k-points, bands at 11 k-points, spin-polarised): 2.0 min on 32 vCPUs (Intel Xeon)."]}}